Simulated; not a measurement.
{"formula": "TaFe2Zn", "space_group": "Fm-3m", "property": "plasma frequency and Fermi velocity", "method": {"name": "r²SCAN", "program": "The DFT code and BoltzTraP2 26.3.1", "known_error": "In our tests on 28 metals, its plasma frequencies missed the measured ones by 13% in the median and were mostly too high, most of all in the magnets Fe and FeSn, at 1.7 and 2.6 times the measured."}, "notes": ["BoltzTraP2 interpolated the bands from 1152 irreducible k-points. The sums over the Fermi surface are at 300 K, without spin–orbit coupling, averaged over magnetic domains. The plasma frequency is Drude's, unscreened. All electrons are taken to have one mean free path λ, which isn't calculated. Correlations that make electrons heavier are left out.", "These are the figures of the magnetic order that is given, and can change much with that order.", "The remaining notes are on the crystal's structure and ground state.", "r²SCAN puts the magnetic metals Cr, Fe and Co too low in energy beside many of their compounds, so one that has been made can seem unstable, most of all where that element is among its competing phases.", "r²SCAN can give a metal moments that are too large, or that the real one lacks, and can choose the wrong order."], "caution": "The crystal's structure or ground state is in some doubt; see the notes after the results.", "structure": {"cell": {"a": 5.991}, "sites": [["Ta", "4a", 0, 0, 0], ["Fe", "8c", 0.25, 0.25, 0.25], ["Zn", "4b", 0.5, 0.5, 0.5]], "relaxed_in": "r²SCAN", "starting_structure": "a calculated one from the Alexandria database"}, "values": {"plasma_frequency_eV": 3.38, "rms_fermi_velocity_1e5_m_per_s": 2.12, "resistivity_times_mean_free_path_1e-16_ohm_m2": 10.9}, "ground_state": {"method": "r²SCAN", "program": "dft", "energy_above_hull_meV_per_atom": 162, "magnetic_order": "antiferromagnetic"}, "notes_on_the_results": {"notes": ["On their own k-mesh, these sums have 1.31 states per eV and atom at the Fermi level.", "The remaining notes are on the crystal's structure and ground state.", "In its magnetic order, a distortion strains the crystal by up to 0.3%, which is averaged out in the structure that is given."]}, "run_times": {"this_property": ["r²SCAN single point with band energies, 8 runs (8 atoms, 810 k-points, spin-polarised): from 10 s (bands at 75 k-points) to 33 s (bands at 576 k-points) on 16 vCPUs, summing to 2.5 min.", "BoltzTraP2, band interpolation and Boltzmann transport, 4 runs (8 atoms, 16 bands): from 8 s (75 irreducible k-points) to 24 s (1,152 irreducible k-points) on 4 vCPUs (AMD EPYC), summing to 52 s.", "Together these used 43 vCPU-minutes."]}}